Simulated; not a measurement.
{"formula": "CePtIn", "space_group": "P-62m", "property": "a calculation that gave no result", "of": {"calculation": "the Raman spectrum"}, "method": {"name": "the Raman spectrum, for the crystal as relaxed in r²SCAN", "program": "dft"}, "notes": ["The remaining notes are on the crystal's structure and ground state.", "r²SCAN leaves the 4f electron of trivalent Ce at the Fermi level, which can make an insulator a metal. A partly filled 4f shell has several states in r²SCAN, and a calculation can end in one that is up to 0.1 eV per atom above the lowest.", "r²SCAN can give a metal moments that are too large, or that the real one lacks, and can choose the wrong order."], "caution": "The crystal's structure or ground state is in some doubt; see the notes after the results.", "structure": {"cell": {"a": 7.715, "c": 4.045}, "sites": [["Ce", "3f", 0.4131, 0, 0], ["Pt", "1a", 0, 0, 0], ["Pt", "2d", "1/3", "2/3", 0.5], ["In", "3g", 0.7497, 0, 0.5]], "relaxed_in": "r²SCAN", "starting_structure": "a calculated one from the Materials Project"}, "ground_state": {"method": "r²SCAN", "program": "dft", "energy_above_hull_meV_per_atom": 0, "magnetic_order": "ferromagnetic", "kind_of_order_is_decided_in_this_method": false}, "notes_on_the_results": {"notes": ["The electrons, or their response, did not reach self-consistency.", "The remaining notes are on the crystal's structure and ground state.", "Learned potentials relaxed some other structures of this formula and put them higher, and DFT didn't calculate them, so one may still be lower.", "The magnetic order is undecided, since the lowest states are too close to rank with confidence."]}, "run_times": {"this_calculation": ["r²SCAN finite-difference Γ-point phonons with their ground state, with its SCF unconverged, 2 runs (9 atoms, 588 k-points, spin-polarised): 42 to 49 min each on 16 vCPUs (Intel Xeon)."]}}